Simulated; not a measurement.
{"formula": "Re3B", "space_group": "Cmcm", "property": "relaxed structure and ground state", "method": {"name": "vdW-DF-cx", "program": "VASP 6.6.1", "in_general": "The crystal is relaxed with density functional theory in VASP, a plane-wave PAW code, using vdW-DF-cx, a nonlocal van der Waals functional, with spin. DFT starts from a learned potential's guess (PET-MAD or PET-OMat) where that lies near the starting structure, and from the starting structure too where the guess goes far. A few collinear magnetic orders are tried wherever a moment survives, and the relaxation keeps the starting symmetry unless such an order lowers it. All this is at 0 K, for perfectly ordered crystals, without zero-point energy, spin–orbit coupling or a Hubbard U. VASP gives the energies, forces and stresses, and our own optimiser moves the atoms and the cell, with the stress corrected for the finite cutoff.", "caveats": ["This is the usual orthorhombic Re₃B. A monoclinic form has been made under high pressure, of which we have no coordinates."]}, "structure": {"cell": {"a": 2.888, "b": 9.353, "c": 7.281}, "sites": [["Re", "4c", 0, 0.0747, 0.25], ["Re", "8f", 0, 0.367, 0.0644], ["B", "4c", 0, 0.7542, 0.25]], "relaxed_in": "vdW-DF-cx", "starting_structure": "a measured one from the Crystallography Open Database", "before_relaxation": {"space_group": "Cmcm", "cell": {"a": 2.89, "b": 9.313, "c": 7.258}, "sites": [["Re", "4c", 0, 0.0738, 0.25], ["Re", "8f", 0, 0.3655, 0.062], ["B", "4c", 0, 0.756, 0.25]]}}, "values": {"volume_Å3_per_atom": 12.29, "density_g_per_cm3": 19.23, "formation_energy_eV_per_atom": -0.214, "band_gap_eV": 0.0, "magnetic_order": "none"}, "measured": ["Measured at an unlisted temperature: a = 2.890 Å, b = 9.313 Å and c = 7.258 Å (Acta Chemica Scandinavica, 1960; COD 1511311). The relaxed volume is 0.7% larger. In the measured cell, the relaxed fractional coordinates put every atom within 0.03 Å of its measured place."], "notes_on_the_results": {"notes": ["Relaxed Re₃B: space group Cmcm, 8 atoms in the primitive cell, 12.29 Å³ per atom, 19.23 g/cm³", "Neighbours: Re1 has 2 B at 2.21 Å (81° apart) and 12 Re at 2.76 to 3.05 Å. Re2 has 3 B (2 at 2.24 and 1 at 2.55 Å, the nearest two 80° apart) and 11 Re at 2.66 to 3.05 Å. B has 8 Re (2 at 2.21, 4 at 2.24 and 2 at 2.55 Å).", "Formation energy: −0.214 eV per atom, from hcp Re (space group P6_3/mmc) and α-rhombohedral B (space group R-3m).", "Magnetism: no moments. No lower state came from starting with parallel spins.", "Band gap (vdW-DF-cx): none, so it is a metal. The density of states at the Fermi level, averaged over about 0.1 eV, is 0.56 per eV per atom."]}, "run_times": {"this_calculation": ["VASP, vdW-DF-cx single point, 4 runs (8 atoms): from 35 s (81 k-points, spin-polarised, light settings) to 71 s (450 k-points) on 16 vCPUs (Intel Xeon), summing to 3.6 min.", "The learned potential PET-OMat, finite-difference Hessian to precondition DFT's relaxation (8 atoms): 10 s on 4 vCPUs (AMD EPYC).", "VASP, vdW-DF-cx relaxation (8 atoms, 192 k-points, 4 steps): 2.5 min on 16 vCPUs (Intel Xeon).", "VASP, vdW-DF-cx single point with band energies (8 atoms, 432 k-points, bands at 209 k-points): 1.9 min on 16 vCPUs (AMD EPYC).", "Together these used 2.2 vCPU-hours."]}}